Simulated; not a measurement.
{"formula": "Zr5TiCo6", "space_group": "C2/m", "property": "magnetic ground state among collinear orders", "method": {"name": "r²SCAN", "program": "dft", "known_error": "On metals of V to Ni other than oxides and halides in our tests, it told rightly whether a magnet has a net moment or is an antiferromagnet in 82 of 96, made strong magnets' net moments 14% too large on average, and gave moments to 13 of 22 that have no magnetic order. Its competing phases and elements may have used any of our builds. Put on one zero, their energies agreed within 0.13 meV per atom in nine of ten, but about one magnetic run in fifty ended in another state."}, "notes": ["The moments are spins alone, and a site's is that within a sphere whose radius is about 0.4 of its atom's shortest bond.", "A label such as Zr1 counts that element's sites, in the structure's order.", "r²SCAN puts the magnetic metals Cr, Fe and Co too low in energy beside many of their compounds, so one that has been made can seem unstable, most of all where that element is among its competing phases.", "Plain r²SCAN's moments in the antiferromagnetic metals that we tested were about right where the measured ones are large, but 1 to 2 μB too high where those are about 2 μB or less. Plain r²SCAN also gives moments, small or large, to many metals that have no magnetic order."], "caution": "Some of these results are doubtful; see the notes after them.", "structure": {"cell": {"a": 14.605, "b": 4.191, "c": 6.337, "beta": 102.57}, "sites": [["Zr", "2a", 0, 0, 0], ["Zr", "4i", 0.3254, 0, 0.9119], ["Zr", "4i", 0.3295, 0, 0.415], ["Ti", "2c", 0, 0, 0.5], ["Co", "4i", 0.1392, 0, 0.3262], ["Co", "4i", 0.1395, 0, 0.8137], ["Co", "4i", 0.4999, 0, 0.2659]], "relaxed_in": "r²SCAN", "starting_structure": "a calculated one from the Alexandria database"}, "values": {"magnetic_order": "antiferromagnetic", "kind_of_order_is_decided_in_this_method": true, "net_moment_μB_per_formula_unit": 0.0, "site_moments_μB": {"Zr1": [0.2, -0.2], "Zr2": [0.12, -0.12], "Zr3": [0.13, -0.13], "Ti": [0.42, -0.42], "Co1": [0.8, -0.8], "Co2": [0.77, -0.77], "Co3": [1.23, -1.23]}, "list_of_orders": [{"order": "the ground state's order (spins opposed in none of the Co1–Co3 pairs at 2.87 Å, all of the Co1–Co1 pairs at 4.10 Å, none at 4.15 Å and all of the Co1–Co3 pairs at 5.38 Å)", "energy_meV_per_magnetic_atom": -25}, {"order": "spins opposed in half of the Co1–Co3 pairs at 2.87 Å, half of the Co1–Co1 pairs at 4.10 Å, all at 4.15 Å and all of the Co1–Co3 pairs at 5.38 Å", "energy_meV_per_magnetic_atom": -24}, {"order": "spins opposed in half of the Co1–Co3 pairs at 2.87 Å, half of the Co1–Co1 pairs at 4.10 Å, all at 4.15 Å and none of the Co1–Co3 pairs at 5.38 Å", "energy_meV_per_magnetic_atom": -18.2}, {"order": "spins opposed in all of the Co1–Co3 pairs at 2.87 Å, all of the Co1–Co1 pairs at 4.10 Å, none at 4.15 Å and none of the Co1–Co3 pairs at 5.38 Å", "energy_meV_per_magnetic_atom": -17.6}, {"order": "parallel spins (0.5 to 1.1 μB on Co)", "energy_meV_per_magnetic_atom": 0}]}, "ground_state": {"method": "r²SCAN", "program": "dft", "energy_above_hull_meV_per_atom": 70}, "notes_on_the_results": {"notes": ["By their coarse meshes of k-points, the list's energies can be several meV off.", "Spins are parallel out to 3.97 Å, and opposed in all of the Co1–Co1 pairs at 4.08 Å and in all of the Co1–Co2 pairs at 4.11 Å. The spins form (100) layers 2.0 to 3.2 Å apart, three up and three down.", "This is the lowest state found from 46 collinear starts. The list's distances and energies, per Co, are from rougher runs with fewer k-points, on the structure relaxed from parallel spins. With the two compared states relaxed and with the full k-points, this state lies 29 meV per Co below parallel spins. The list leaves out further states, from −14.3 up."]}}